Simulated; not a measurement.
{"fragment": "SiCl3OCH(CH2N(CH3)2)(CH3)", "formula": "SiC5H12NOCl3", "face": "NiSi(010)", "about": "Part of a network of reactions for the thermal atomic layer deposition of NiSi on itself. The slab was cut from the crystal at rev-vdW-DF2's lattice (a = 5.156, b = 3.364, c = 5.600 Å), and is 6.7 Å thick, with its lowest 40% of atoms held and Ni and Si outermost. In rev-vdW-DF2 its surface energy is 16% above that of the lowest face that was tried, (111), at chemical potentials midway between those of the film's equilibria with its two neighbouring solids. In rev-vdW-DF2's tests of this slab with Cl, CO and an adatom, a finer k-mesh than the energies' moved an energy of adsorption by up to 0.01 eV (0.9%), a wider cell (where the site was the same) by 0.05 eV (3.9%), and more held layers by 0.03 eV (2.3%), where the percentages are of those energies' mean size. Large adsorbates in the wide cell also shift the top atoms sideways, by up to 0.5 Å, which those tests don't cover. ", "method": "Plane-wave PAW DFT. rev-vdW-DF2 made the structures and vibrations, from starts that learned potentials proposed, and r²SCAN+rVV10, optB88-vdW and RPBE are single points on those structures. optB88-vdW is close kin to rev-vdW-DF2, so their agreement shows little, and RPBE has no dispersion, so it binds large fragments too weakly. A star marks what is adsorbed. Each fragment is alone in its cell on a clean face, where a film that grows is crowded and rough. Energies are electronic, with no zero-point energy unless they say so. The slab is Ni60Si60, with its lowest 48 atoms held, in a cell of 1.73 nm² by 25 Å, with a dipole correction. Its k-mesh is 2×2 shifted for structures and 3×3 shifted for energies, which are extrapolated from a Gaussian smearing of 0.2 eV. Each energy had a search for lower electronic states. rev-vdW-DF2's also tested for a magnet, and the other methods have spin only where it found one. Free molecules and solids were relaxed in rev-vdW-DF2 too, in cells and meshes of their own, and each method has one cutoff for them and the slab. Atoms count as bonded within 1.22 times the sum of their covalent radii plus 0.1 Å, and hollows of different stacking aren't told apart. Wavenumbers are with the slab held still, so by the reduced mass the stretch of a bond to one of its atoms is too low, by up to about half where that atom is much the lighter.", "search": "The learned potential PET-MAD relaxed 112 starts, which were made by bringing the free molecule down onto the face, so a form that lies behind a barrier isn't among them. It then tried 96 changes to the lowest. Another learned potential relaxed 144 more starts. DFT relaxed 4 of the proposed structures.", "known_errors": ["Against 9 binding energies of H, O and small molecules on Ru, Rh and Ir, derived from measurements, the mean absolute error was 0.33 eV (29% of the mean size) in rev-vdW-DF2, 0.49 (43%) in r²SCAN+rVV10, 0.33 (29%) in optB88-vdW and 0.29 (25%) in RPBE. In rev-vdW-DF2, all of them were too strong. RPBE's error is mostly that of NH₃ and two alkanes, which it binds too weakly or not at all. In rev-vdW-DF2, 7 differences between them of over 0.2 eV (0.61 on average) were 25% off, and 100% had the right sign. So rev-vdW-DF2 missed our pass mark (0.2 eV and 25%, with differences under 50% off and 85% right in sign). Trends between faces are barely tested. No measured case had a halogen, a precursor or a large ligand, or was on Mo or a compound.", "A random 75 early fragments were searched again, about three times as hard and from another seed. In rev-vdW-DF2 that found a state over 0.1 eV lower (3% of a mean formation energy) in 6 of them, by at most 0.8 eV. The larger ones among them had had about 50 to 65 starts on PET-MAD, where later ones have 112."], "first_starts_that_became_something_else_on_PET-MAD": {"cyclo[CH(CH3)CH2N(CH3)2SiCl3O]*": 27, "cyclo[CH(CH3)CH2N(CH3)2SiCl2O]* + Cl*": 1}, "adsorption_energy_eV": {"reaction": "SiCl3OCH(CH2N(CH3)2)(CH3)(g) → SiCl3OCH(CH2N(CH3)2)(CH3)*", "rev-vdW-DF2": -1.42, "r²SCAN+rVV10": -1.65, "optB88-vdW": -1.46, "signs": "agree"}, "formation_energy_eV": {"reaction": "5 CH4(g) + NH3(g) + H2O(g) + SiH4(g) + 3 HCl(g) → SiCl3OCH(CH2N(CH3)2)(CH3)* + 10 H2(g)", "rev-vdW-DF2": -0.25, "r²SCAN+rVV10": -0.11, "optB88-vdW": -0.49, "signs": "differ, but only by RPBE's"}, "desorption": {"about": "Whole, by detailed balance with an ideal gas, assuming that every collision sticks with no barrier, on 15 sites a nm². It may react sooner. The adsorbate's atoms vibrate harmonically on a rigid slab, with imaginary modes and those under 50 cm⁻¹ raised to that, which understates the entropy of what is loosely bound.", "°C": [200, 300, 400], "rev-vdW-DF2_zero_point_change_on_adsorbing_eV": 0.04, "free_energy_of_adsorption_at_10_Pa_eV": {"rev-vdW-DF2": [0.08, 0.38, 0.67], "r²SCAN+rVV10": [-0.15, 0.15, 0.44], "optB88-vdW": [0.03, 0.33, 0.63]}, "log10_rate_constant_per_s": {"rev-vdW-DF2": [4.5, 7.0, 8.7], "r²SCAN+rVV10": [2.1, 5.0, 6.9], "optB88-vdW": [4.1, 6.6, 8.3], "range": [2.4, 2.0, 1.8]}, "unbound_at_this_structure_or_too_weakly_bound_for_a_rate_in": ["RPBE"]}, "in_rev-vdW-DF2": {"bonded": "N to 1 Si", "bonds_to_the_slab_Å": {"N10–Si(s)": [2.11]}, "own_bonds_Å": {"C1–C5": 1.52, "C5–C7": 1.52, "C7–N10": 1.5, "N10–C11": 1.49, "N10–C15": 1.49, "C5–O19": 1.45, "O19–Si20": 1.62, "Si20–Cl21": 2.05, "Si20–Cl22": 2.04, "Si20–Cl23": 2.04}, "bader_charge_e": -0.08, "bader_charges_e": {"C1": 0.01, "C5": 0.47, "C7": 0.27, "N10": -1.09, "C11": 0.26, "C15": 0.28, "O19": -1.37, "Si20": 2.97, "Cl21": -0.75, "Cl22": -0.74, "Cl23": -0.73}, "work_function_eV": {"clean": 5.02, "with_it": 4.25}, "largest_move_of_a_slab_atom_Å": 0.49, "wavenumbers_cm-1": "16 26 30 40 54 63 87 99 118 147 158 175 205 221 236 240 255 277 287 301 325 347 405 438 456 504 523 578 585 714 795 880 906 953 980 1013 1055 1066 1080 1113 1138 1166 1205 1273 1286 1326 1356 1366 1381 1393 1412 1416 1419 1430 1436 1436 1441 2874 2905 2912 2928 2933 2960 2978 2999 3001 3022 3028 3047", "poses_and_their_eV_above_it_on_the_structures_mesh": [["N to 1 Si", 0.0], ["N to 1 Si", 0.04], ["N to 1 Si", 0.06], ["N to 1 Si", 0.1]], "structure_Å": "C1 0.00 0.00 3.35; H2 0.60 -0.58 2.64; H3 0.08 -0.47 4.35; H4 0.42 1.01 3.40; C5 -1.45 0.05 2.90; H6 -1.52 0.50 1.89; C7 -2.03 -1.36 2.90; H8 -1.30 -2.05 2.45; H9 -2.19 -1.66 3.95; N10 -3.32 -1.58 2.16; C11 -3.82 -2.93 2.57; H12 -3.07 -3.70 2.32; H13 -4.00 -2.93 3.66; H14 -4.76 -3.15 2.04; C15 -4.36 -0.58 2.51; H16 -5.30 -0.87 2.01; H17 -4.51 -0.56 3.60; H18 -4.07 0.41 2.16; O19 -2.23 0.84 3.82; Si20 -2.33 2.44 4.08; Cl21 -1.14 3.50 2.79; Cl22 -4.27 3.03 3.85; Cl23 -1.75 2.84 6.00; Si(s) -2.98 -1.80 0.09"}, "doubts": ["Some of these results are doubtful; see the notes after them."], "notes_on_the_results": {"doubts": ["It moves distant atoms of the slab by up to 0.46 Å, so its energy may include a change of the face itself."]}, "run_times": ["a search for a fragment's poses with the learned potential PET-MAD (143 atoms): 1,971 s on 16 vCPUs (AMD EPYC).", "relaxations with a learned potential, and not DFT (143 atoms): 37 s on one shared H100.", "rev-vdW-DF2 relaxation of a slab, 5 runs (120 to 143 atoms): 128 to 2,091 s each on 16 vCPUs (AMD EPYC, Intel Xeon).", "rev-vdW-DF2 single point on a slab, with a search for lower electronic states, 3 runs (120 to 143 atoms): 95 to 746 s each on 16 vCPUs (AMD EPYC, Intel Xeon).", "r²SCAN+rVV10 single point on a slab, with a search for lower electronic states, 2 runs (120 to 143 atoms): 472 to 629 s each on 16 vCPUs (Intel Xeon).", "optB88-vdW single point on a slab, with a search for lower electronic states, 2 runs (120 to 143 atoms): 121 to 124 s each on 16 vCPUs (AMD EPYC).", "RPBE single point on a slab, with a search for lower electronic states, 2 runs (120 to 143 atoms): 90 to 119 s each on 16 vCPUs (AMD EPYC, Intel Xeon).", "rev-vdW-DF2 force constants of an adsorbate by finite differences in the DFT code, 4 runs (143 atoms): 958 to 1,686 s each on 16 vCPUs (AMD EPYC)."]}